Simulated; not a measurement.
{"material": "Cu(001) on Ta-ended TaN(10−11) (tungsten carbide structure)", "family": "metal films on conducting carbides and nitrides", "design": {"metal": "Cu(001)", "substrate": "theta-TaN(10-11):Ta"}, "interface": "Cu(001) on Ta-ended TaN(10−11) (tungsten carbide structure)", "metal_structure": "fcc", "model": "A clean film on a clean face, at 0 K. It is strained to a common cell with at least six of its atoms to a layer, and never to a smaller one or a multiple of that, even where the two lattices match, so it usually meets the face at many different sites. The work of adhesion is the work to part them, or twice the metal's surface energy if that is less. The contact angle follows from it by the Young–Dupré equation.", "method": "r²SCAN+rVV10 with PAW at 450 eV, in the DFT code. The learned potential PET-MAD searched for the face's reconstruction and the film's placing, and DFT relaxed the lowest that it found, with the ceramic's lower half held and the film's outer layers rigid. There is no dipole correction. Each material's crystal and surface energy, and an insulator's band edges, were calculated once beforehand, and aren't among this design's timed runs.", "check_against_measurements": {"summary": "The work of adhesion was compared with published wetting, mostly read at second hand (Samsonov 1980, Xiao 1996, Nicholas 1998, Frage 2002, and others). Nearly all is of liquid drops, whose works were divided by 0.78, the median ratio of the liquids' measured tensions to the calculated surface energies. Only six pairs on these crystals were scored, too few for a verdict. Changes between Ag, Cu, Co and Ni on TiN were 0.89 J/m² off, against 1.68 for predicting none. The one change of substrate was 2.7 J/m² off, against a single doubtful angle for Co on ZrN, so the least change is supported only for a change of metal. On TiN and TiC, Ag, Cu, Co and Sn came out 0.5 to 1.2 J/m² too high. Pairs that reacted in the laboratory or were disputed were left out, though some are allowed here, such as Co on TiC. The angle was not scored, and the height is unchecked. Those six are all on the rock salt structure. Two that were found later, Cu on Mo₂C and Ag on Ti₂SnC, were missed by 0.1 and 0.2 J/m². The second was calculated to wet fully, so its value is just twice silver's surface energy. The other structures are unchecked, as are films of Sb, Bi and compounds.", "properties": {"work of adhesion": {"bar": "missed, with an error in a change of 1.30 J/m² where at most 0.45 was allowed, on 4 independent changes where 8 were needed", "least_change_taken_as_resolved": "1.5 J/m²"}}}, "warnings": ["This face's ending names its highest atoms, or an ionic crystal's highest cation, which needn't make up its whole outer plane."], "work_of_adhesion_J_per_m2": 3.65, "work_to_part_J_per_m2": 3.65, "work_to_part_before_sides_relax_J_per_m2": 3.86, "work_to_part_by_PET_MAD_J_per_m2": 2.85, "given_back_as_sides_relax_J_per_m2": {"film": 0.13, "ceramic": 0.08}, "contact_angle_degrees": 36, "metal_surface_energy_J_per_m2": 2.02, "ceramic_surface_energy_mean_of_both_faces_J_per_m2": 3.71, "first_layer_above_highest_ceramic_atom_angstrom": 2.23, "first_layer_to_nearest_ceramic_atom": {"Cu–N": {"least_angstrom": 2.41, "mean_angstrom": 3.01, "film_atoms": 14, "film_atoms_near_the_least": 2, "near_means_within_angstrom": 0.35}, "Cu–Ta": {"least_angstrom": 2.48, "mean_angstrom": 2.67, "film_atoms": 14, "film_atoms_near_the_least": 13, "near_means_within_angstrom": 0.35}}, "in_the_top_angstrom_of_a_cell_of_the_bare_face": "1 Ta and 1 N", "area_angstrom2": 90.0, "film_principal_strains": [0.0457, -0.0307], "angle_as_laid_between_film_shortest_in_plane_bond_and_face_shortest_repeat_degrees": 25.5, "k_mesh": [5, 2, 1], "crystals": ["TaN is indexed in P-6m2, with a = 2.930 Å, c = 2.880 Å, as DFT relaxed it. It started from the Crystallography Open Database's entry 1538016, which PET-MAD relaxed first."], "structure_relaxed_by_PET_MAD": {"cell_angstrom": [[-2.089, -5.474, 0.0], [15.389, -2.737, 0.0], [0.0, 0.0, 26.542]], "elements": ["N", "N", "N", "N", "N", "N", "N", "N", "Ta", "Ta", "Ta", "Ta", "Ta", "Ta", "Ta", "Ta", "N", "N", "N", "N", "N", "N", "N", "N", "Ta", "Ta", "Ta", "Ta", "Ta", "Ta", "Ta", "Ta", "N", "N", "N", "N", "N", "N", "N", "N", "Ta", "Ta", "Ta", "Ta", "Ta", "Ta", "Ta", "Ta", "N", "N", "N", "N", "N", "N", "N", "N", "Ta", "Ta", "Ta", "Ta", "Ta", "Ta", "Ta", "Ta", "N", "N", "N", "N", "N", "N", "N", "N", "Ta", "Ta", "Ta", "Ta", "Ta", "Ta", "Ta", "Ta", "Cu", "Cu", "Cu", "Cu", "Cu", "Cu", "Cu", "Cu", "Cu", "Cu", "Cu", "Cu", "Cu", "Cu", "Cu", "Cu", "Cu", "Cu", "Cu", "Cu", "Cu", "Cu", "Cu", "Cu", "Cu", "Cu", "Cu", "Cu", "Cu", "Cu", "Cu", "Cu", "Cu", "Cu", "Cu", "Cu", "Cu", "Cu", "Cu", "Cu", "Cu", "Cu", "Cu", "Cu", "Cu", "Cu", "Cu", "Cu", "Cu", "Cu", "Cu", "Cu", "Cu", "Cu", "Cu", "Cu"], "positions_angstrom": [[8.132, -3.107, 5.5], [4.024, -3.107, 5.5], [-0.085, -3.107, 5.5], [7.087, -5.844, 5.5], [2.979, -5.844, 5.5], [0.96, -0.37, 5.5], [12.24, -3.107, 5.5], [11.195, -5.844, 5.5], [10.368, -3.96, 5.764], [6.26, -3.96, 5.764], [2.152, -3.96, 5.764], [9.324, -6.698, 5.764], [5.216, -6.698, 5.764], [3.196, -1.223, 5.764], [14.477, -3.96, 5.764], [13.432, -6.698, 5.764], [9.293, -5.117, 7.324], [5.184, -5.117, 7.324], [1.076, -5.117, 7.324], [10.338, -2.38, 7.324], [6.229, -2.38, 7.324], [2.121, -2.38, 7.324], [13.401, -5.117, 7.324], [12.356, -7.854, 7.324], [8.277, -3.16, 7.636], [4.169, -3.16, 7.636], [0.06, -3.16, 7.636], [7.232, -5.898, 7.636], [3.124, -5.898, 7.636], [1.105, -0.423, 7.636], [12.385, -3.16, 7.636], [11.341, -5.898, 7.636], [7.278, -4.346, 9.235], [3.169, -4.346, 9.235], [-0.939, -4.346, 9.235], [8.322, -1.608, 9.235], [4.214, -1.608, 9.235], [0.106, -1.608, 9.235], [11.386, -4.346, 9.235], [10.341, -7.083, 9.235], [9.342, -5.13, 9.553], [5.228, -5.136, 9.545], [1.12, -5.136, 9.547], [10.387, -2.392, 9.554], [6.272, -2.397, 9.545], [2.164, -2.398, 9.546], [13.448, -5.128, 9.553], [12.403, -7.866, 9.554], [9.392, -3.577, 11.152], [5.272, -3.595, 11.143], [1.173, -3.591, 11.144], [8.349, -6.317, 11.153], [4.226, -6.335, 11.139], [2.212, -0.854, 11.149], [13.502, -3.571, 11.162], [12.46, -6.308, 11.155], [7.318, -4.36, 11.467], [3.209, -4.385, 11.461], [-0.881, -4.365, 11.469], [8.361, -1.623, 11.471], [4.246, -1.649, 11.469], [0.158, -1.632, 11.478], [11.441, -4.349, 11.494], [10.399, -7.08, 11.493], [7.392, -2.826, 12.952], [3.289, -2.864, 12.947], [-0.779, -2.834, 12.951], [6.357, -5.564, 12.948], [2.244, -5.595, 12.954], [0.252, -0.088, 12.993], [11.53, -2.802, 13.037], [10.487, -5.539, 12.97], [9.405, -3.574, 13.39], [5.284, -3.656, 13.398], [1.238, -3.627, 13.408], [8.364, -6.297, 13.409], [4.218, -6.384, 13.404], [2.237, -0.862, 13.416], [13.565, -3.548, 13.406], [12.553, -6.298, 13.407], [6.146, -11.813, 15.903], [7.889, -10.182, 15.696], [9.591, -8.374, 15.391], [9.441, -12.244, 15.693], [11.254, -10.361, 15.646], [13.275, -8.531, 15.528], [13.034, -12.258, 15.611], [14.914, -10.416, 15.647], [16.864, -8.54, 15.665], [16.67, -12.251, 15.547], [18.539, -10.459, 15.621], [20.312, -8.65, 15.788], [20.156, -12.515, 15.634], [6.478, -7.943, 15.642], [6.529, -6.184, 17.561], [6.298, -9.906, 17.524], [8.155, -8.238, 17.465], [7.898, -11.959, 17.535], [9.669, -10.198, 17.443], [11.514, -8.494, 17.406], [11.293, -12.152, 17.426], [13.138, -10.364, 17.391], [15.018, -8.58, 17.421], [14.826, -12.232, 17.427], [16.682, -10.461, 17.404], [18.517, -8.7, 17.48], [18.291, -12.355, 17.455], [20.132, -10.663, 17.456], [6.173, -11.79, 19.262], [8.018, -10.031, 19.262], [9.863, -8.271, 19.262], [9.619, -11.986, 19.262], [11.465, -10.226, 19.262], [13.31, -8.466, 19.262], [13.066, -12.181, 19.262], [14.912, -10.422, 19.262], [16.757, -8.662, 19.262], [16.513, -12.377, 19.262], [18.358, -10.617, 19.262], [20.204, -8.858, 19.262], [19.96, -12.572, 19.262], [6.416, -8.076, 19.262], [6.538, -6.218, 21.042], [6.294, -9.933, 21.042], [8.14, -8.173, 21.042], [7.896, -11.888, 21.042], [9.741, -10.128, 21.042], [11.587, -8.369, 21.042], [11.343, -12.084, 21.042], [13.188, -10.324, 21.042], [15.034, -8.564, 21.042], [14.79, -12.279, 21.042], [16.635, -10.52, 21.042], [18.48, -8.76, 21.042], [18.236, -12.475, 21.042], [20.082, -10.715, 21.042]]}, "structure_relaxed_by_DFT": {"cell_angstrom": [[-2.089, -5.474, 0.0], [15.389, -2.737, 0.0], [0.0, 0.0, 26.542]], "elements": ["N", "N", "N", "N", "N", "N", "N", "N", "Ta", "Ta", "Ta", "Ta", "Ta", "Ta", "Ta", "Ta", "N", "N", "N", "N", "N", "N", "N", "N", "Ta", "Ta", "Ta", "Ta", "Ta", "Ta", "Ta", "Ta", "N", "N", "N", "N", "N", "N", "N", "N", "Ta", "Ta", "Ta", "Ta", "Ta", "Ta", "Ta", "Ta", "N", "N", "N", "N", "N", "N", "N", "N", "Ta", "Ta", "Ta", "Ta", "Ta", "Ta", "Ta", "Ta", "N", "N", "N", "N", "N", "N", "N", "N", "Ta", "Ta", "Ta", "Ta", "Ta", "Ta", "Ta", "Ta", "Cu", "Cu", "Cu", "Cu", "Cu", "Cu", "Cu", "Cu", "Cu", "Cu", "Cu", "Cu", "Cu", "Cu", "Cu", "Cu", "Cu", "Cu", "Cu", "Cu", "Cu", "Cu", "Cu", "Cu", "Cu", "Cu", "Cu", "Cu", "Cu", "Cu", "Cu", "Cu", "Cu", "Cu", "Cu", "Cu", "Cu", "Cu", "Cu", "Cu", "Cu", "Cu", "Cu", "Cu", "Cu", "Cu", "Cu", "Cu", "Cu", "Cu", "Cu", "Cu", "Cu", "Cu", "Cu", "Cu"], "positions_angstrom": [[8.132, -3.107, 5.5], [4.024, -3.107, 5.5], [-0.085, -3.107, 5.5], [7.087, -5.844, 5.5], [2.979, -5.844, 5.5], [0.96, -0.37, 5.5], [12.24, -3.107, 5.5], [11.195, -5.844, 5.5], [10.368, -3.96, 5.764], [6.26, -3.96, 5.764], [2.152, -3.96, 5.764], [9.324, -6.698, 5.764], [5.216, -6.698, 5.764], [3.196, -1.223, 5.764], [14.477, -3.96, 5.764], [13.432, -6.698, 5.764], [9.293, -5.117, 7.324], [5.184, -5.117, 7.324], [1.076, -5.117, 7.324], [10.338, -2.38, 7.324], [6.229, -2.38, 7.324], [2.121, -2.38, 7.324], [13.401, -5.117, 7.324], [12.356, -7.854, 7.324], [8.277, -3.16, 7.636], [4.169, -3.16, 7.636], [0.06, -3.16, 7.636], [7.232, -5.898, 7.636], [3.124, -5.898, 7.636], [1.105, -0.423, 7.636], [12.385, -3.16, 7.636], [11.341, -5.898, 7.636], [7.278, -4.346, 9.235], [3.169, -4.346, 9.235], [-0.939, -4.346, 9.235], [8.322, -1.608, 9.235], [4.214, -1.608, 9.235], [0.106, -1.608, 9.235], [11.386, -4.346, 9.235], [10.341, -7.083, 9.235], [9.337, -5.129, 9.55], [5.224, -5.134, 9.545], [1.117, -5.135, 9.545], [10.382, -2.392, 9.552], [6.269, -2.397, 9.546], [2.162, -2.398, 9.545], [13.444, -5.129, 9.55], [12.4, -7.866, 9.551], [9.386, -3.576, 11.146], [5.269, -3.592, 11.137], [1.168, -3.589, 11.139], [8.343, -6.314, 11.146], [4.226, -6.329, 11.133], [2.212, -0.853, 11.141], [13.5, -3.574, 11.156], [12.454, -6.309, 11.148], [7.314, -4.36, 11.46], [3.206, -4.382, 11.451], [-0.884, -4.364, 11.458], [8.359, -1.621, 11.463], [4.248, -1.647, 11.458], [0.16, -1.631, 11.464], [11.44, -4.348, 11.476], [10.395, -7.083, 11.474], [7.384, -2.822, 12.929], [3.277, -2.854, 12.921], [-0.797, -2.83, 12.929], [6.348, -5.558, 12.931], [2.226, -5.584, 12.93], [0.23, -0.08, 12.951], [11.508, -2.799, 12.99], [10.472, -5.541, 12.946], [9.417, -3.567, 13.376], [5.276, -3.644, 13.394], [1.224, -3.622, 13.397], [8.372, -6.302, 13.383], [4.215, -6.388, 13.389], [2.236, -0.877, 13.398], [13.569, -3.56, 13.388], [12.54, -6.302, 13.384], [6.131, -11.806, 15.857], [7.884, -10.168, 15.669], [9.63, -8.371, 15.387], [9.455, -12.205, 15.677], [11.286, -10.36, 15.63], [13.255, -8.532, 15.515], [13.027, -12.255, 15.582], [14.912, -10.411, 15.637], [16.846, -8.544, 15.624], [16.654, -12.276, 15.535], [18.503, -10.454, 15.613], [20.312, -8.673, 15.762], [20.085, -12.508, 15.655], [6.459, -7.961, 15.625], [6.526, -6.19, 17.52], [6.294, -9.909, 17.482], [8.149, -8.223, 17.427], [7.889, -11.95, 17.485], [9.677, -10.178, 17.408], [11.527, -8.467, 17.378], [11.306, -12.144, 17.394], [13.144, -10.351, 17.37], [15.02, -8.568, 17.39], [14.82, -12.238, 17.385], [16.667, -10.462, 17.375], [18.498, -8.693, 17.444], [18.276, -12.374, 17.424], [20.114, -10.663, 17.424], [6.169, -11.788, 19.201], [8.014, -10.029, 19.201], [9.86, -8.269, 19.201], [9.616, -11.984, 19.201], [11.461, -10.224, 19.201], [13.307, -8.464, 19.201], [13.063, -12.179, 19.201], [14.908, -10.42, 19.201], [16.754, -8.66, 19.201], [16.51, -12.375, 19.201], [18.355, -10.615, 19.201], [20.2, -8.856, 19.201], [19.956, -12.57, 19.201], [6.413, -8.073, 19.201], [6.535, -6.216, 20.981], [6.291, -9.931, 20.981], [8.136, -8.171, 20.981], [7.892, -11.886, 20.981], [9.738, -10.126, 20.981], [11.583, -8.367, 20.981], [11.339, -12.082, 20.981], [13.185, -10.322, 20.981], [15.03, -8.562, 20.981], [14.786, -12.277, 20.981], [16.632, -10.518, 20.981], [18.477, -8.758, 20.981], [18.233, -12.473, 20.981], [20.078, -10.713, 20.981]]}, "run_times": ["search of a film's placings with PET-MAD (136 atoms): 79 s on 16 vCPUs (AMD EPYC).", "r²SCAN+rVV10 relaxation of a slab, 5 runs (56 to 136 atoms): 31 to 1,024 s each on 16 vCPUs (AMD EPYC, Intel Xeon)."]}